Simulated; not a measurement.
{"formula": "Pd3Ag2Sn", "space_group": "Cmmm", "property": "Mössbauer parameters", "of": {"nucleus": "119Sn"}, "method": {"name": "r²SCAN", "program": "dft", "known_error": "In our tests its isomer shifts missed 27 measured ones by 0.12 mm/s on average, and its splittings were typically a quarter off, and too large for tin(II)."}, "notes": ["The parameters are for atoms at rest. Velocities are for the γ ray of 23.87 keV. The splitting has the sign of eQVzz, for the excited level's tabulated quadrupole moment Q of −132 mb (Stone, IAEA, INDC(NDS)-0833, 2021).", "The isomer shift is against CaSnO₃ or SnO₂, from the density at the nucleus by a straight line that is fitted to the measured shifts of 27 sites. How well it ranks similar crystals hasn't been tested.", "Spin–orbit coupling is left out, which can move the gradients at and beside Sn. In our tests it moved some heavy elements' by next to nothing, and Bi's in Bi₂Se₃ by over half."], "structure": {"cell": {"a": 4.268, "b": 12.469, "c": 3.724}, "sites": [["Pd", "2a", 0, 0, 0], ["Pd", "4i", 0, 0.3408, 0], ["Ag", "4j", 0, 0.1736, 0.5], ["Sn", "2c", 0.5, 0, 0.5]], "relaxed_in": "r²SCAN", "starting_structure": "a calculated one from the Alexandria database"}, "values": {"sites": {"Sn": {"isomer_shift_mm_per_s": 1.69, "quadrupole_splitting_mm_per_s": -0.51, "Vzz_1e21_V_per_m2": 5.85, "asymmetry": 0.59, "Vzz_axis": "along a"}}}, "ground_state": {"method": "r²SCAN", "program": "dft", "energy_above_hull_meV_per_atom": 42, "magnetic_order": "none"}, "notes_on_the_results": {"notes": ["By Löwdin's projections, Sn's valence shell holds 1.44 s and 2.68 p electrons, of which the p orbital along the axis of Vzz holds 0.88 electrons, and the two across it 0.90 each on average. These counts move charge from anions to cations, so they compare only between sites with like neighbours, and to about 0.03 electron. In our tests an imbalance of under 0.2 electron followed the gradient poorly. In a few test crystals an s electron was worth about +3.6 mm/s of shift, and a p electron −0.4."]}, "run_times": {"this_property": ["r²SCAN single point with electric field gradients (6 atoms, 4,200 k-points): 24 s on 16 vCPUs (AMD EPYC).", "r²SCAN single point with electric field gradients (6 atoms, 1,800 k-points): 35 s on 4 vCPUs (AMD EPYC).", "r²SCAN single point (6 atoms, 864 k-points): 27 s on 4 vCPUs (AMD EPYC).", "Together these used 11 vCPU-minutes."]}}